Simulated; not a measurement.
{"formula": "YCoC", "space_group": "P4/mmm", "property": "relaxed structure and formation energy", "method": {"name": "r²SCAN", "program": "dft", "known_error": "On magnetic metals in our tests, it missed measured formation enthalpies by 0.08 eV per atom and volumes by 2% on average. Its competing phases and elements may have used any of our builds. Put on one zero, their energies agreed within 0.13 meV per atom in nine of ten, but about one magnetic run in fifty ended in another state."}, "notes": ["A learned potential took the relaxation's first steps, and DFT finished it. No distortion of lower symmetry was looked for, except any that an order of spins or orbitals brings, so the crystal may be unstable against one.", "The hull is built from a list of measured and predicted phases of these elements, in the same method. Most of those were relaxed by a learned potential and then loosely by DFT, which in a few left the potential's cell as it was.", "In our tests the cohesive energies of 22 transition metals missed by 0.4 eV per atom on average, and a compound carries its elements' errors in proportion.", "The states at the Fermi level are averaged over about 0.1 eV.", "The formation energy is relative to hcp Y (ferromagnetic in r²SCAN, unlike the real metal; the moments lower that metal by about 40 meV per Y atom), ferromagnetic fcc Co (lower in r²SCAN than its usual form) and graphite.", "The relaxed crystal is itself among the listed phases, one from the Materials Project.", "r²SCAN puts the magnetic metals Cr, Fe and Co too low in energy beside many of their compounds, so one that has been made can seem unstable, most of all where that element is among its competing phases. In our tests, the formation energies of CoSb, Co₂P, Zr₂Co, HfCo₂, FeGe, FeSi and Cr₃Si lay about 0.1 to 0.2 eV per atom above measured ones, but those of Pt's alloys with Cr or Fe (CrPt₃, FePt, FePt₃ and Fe₃Pt) lay about as far below.", "r²SCAN can give a metal moments that are too large, or that the real one lacks, and can choose the wrong order."], "values": {"formation_energy_eV_per_atom": -0.302, "energy_above_hull_meV_per_atom": 67, "cohesive_energy_eV_per_atom": 5.79, "band_gap_eV": 0.0, "states_at_fermi_level_per_eV_per_atom": 0.34, "unenhanced_sommerfeld_coefficient_mJ_per_K2_per_mol_of_atoms": 0.81, "density_g_per_cm3": 5.77, "volume_Å3_per_atom": 15.33, "magnetic_order": "antiferromagnetic", "kind_of_order_is_decided_in_this_method": true, "net_moment_μB_per_formula_unit": 0.0, "dimensions_of_bonding": 3, "is_polar": false, "nearest_neighbours_Å": {"Co–C": 1.81, "Y–C": 2.52}, "neighbours": {"Y": "4 C at 2.52 Å, 8 Co at 3.10 Å and 6 Y (4 at 3.56 and 2 at 3.62 Å)", "Co": "2 C at 1.81 Å (180° apart) and 8 Y at 3.10 Å", "C": "2 Co at 1.81 Å (180° apart) and 4 Y at 2.52 Å [CCo₂Y₄ octahedron]"}, "shortest_distances_of_other_pairs_Å": {"Co–Co": 3.56}, "lowest_mixture_of_other_formulas": [{"formula": "Y3C4", "space_group": "P4/mnc", "share_of_atoms": 0.417, "formation_energy_eV_per_atom": -0.475, "structure_is_from": "the Materials Project"}, {"formula": "Y3Co8", "space_group": "Im-3m", "share_of_atoms": 0.393, "formation_energy_eV_per_atom": -0.14, "structure_is_by_analogy": true}, {"formula": "YCoC2", "space_group": "Cc", "share_of_atoms": 0.191, "formation_energy_eV_per_atom": -0.387, "structure_is_by_analogy": true}], "energy_above_that_mixture_meV_per_atom": 24}, "measured": ["Measured on YCoC (P42/mmc): Sommerfeld coefficient 4.67 mJ/(K²·mol of atoms).", "Measured on YCoC (P42/mmc): band gap 0 eV (a metal, no gap)."], "structure": {"cell": {"a": 3.563, "c": 3.624}, "sites": [["Y", "1a", 0, 0, 0], ["Co", "1d", 0.5, 0.5, 0.5], ["C", "1c", 0.5, 0.5, 0]], "relaxed_in": "r²SCAN", "before_relaxation": {"source": "a calculated one from the Alexandria database", "space_group": "P4/mmm", "cell": {"a": 3.567, "c": 3.609}, "sites": [["Y", "1a", 0, 0, 0], ["Co", "1d", 0.5, 0.5, 0.5], ["C", "1c", 0.5, 0.5, 0]]}}, "notes_on_the_results": {"notes": ["Through its 4 C, Y shares edges with 4 Y, and corners with 4 Y (Y–C–Y 180°). That count leaves out Co.", "The crystal lies 67 meV per atom above another structure of this formula, one from the Materials Project in space group P4_2/mmc. That structure has a formation energy of −0.370 eV per atom and 15.2 Å³ per atom, and is listed with 6 atoms in its primitive cell. On its own mesh of k-points, that structure's gap is zero in r²SCAN. The Materials Project or the COD lists a sample in that space group."]}, "run_times": {"relaxation_and_ground_state": ["The learned potential PET-OMat, first guess at the structure, which DFT may not use (3 atoms): 9 s on 4 vCPUs (AMD EPYC).", "r²SCAN single point, 14 runs: from 6 s (3 atoms, 686 k-points, light settings) to 33 s (12 atoms, 192 k-points, spin-polarised, light settings) on 4 vCPUs (Intel Xeon), summing to 3.6 min.", "r²SCAN relaxation (3 atoms, 864 k-points, spin-polarised, 5 steps): 17 s on 4 vCPUs (Intel Xeon).", "r²SCAN relaxation, 3 runs (spin-polarised): from 5 s (6 atoms, 432 k-points, 4 steps) to 9 s (6 atoms, 432 k-points, 5 steps) on 16 vCPUs (AMD EPYC), summing to 22 s.", "r²SCAN single point (6 atoms, 350 k-points, spin-polarised, light settings): 82 s on 4 vCPUs (Intel Xeon).", "r²SCAN single point with band energies (6 atoms, 10×10×10 k-mesh, bands at 215 k-points, spin-polarised): 14 s on 16 vCPUs (Intel Xeon).", "Together these used 31 vCPU-minutes."]}}